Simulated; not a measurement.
{"formula": "Ta3Fe8Pt", "space_group": "R3m", "property": "magnetic moments under pressure", "method": {"name": "r²SCAN, from cells of slightly less and more volume with the shape and atoms relaxed, at 0 K", "program": "dft", "known_error": "In our tests of r²SCAN on three strongly magnetic metals, the net moment's fall with pressure was within 12% of the measured one in two of them, but three times too small in YFe₂, and in 29 crystals whose d ln m/d ln V was 1 or more, another meta-GGA found no magnetic order in half, and typically differed by a factor of two in the rest."}, "notes": ["The values leave out spin–orbit coupling.", "The remaining notes are on the crystal's structure and ground state.", "r²SCAN puts the magnetic metals Cr, Fe and Co too low in energy beside many of their compounds, so one that has been made can seem unstable, most of all where that element is among its competing phases.", "r²SCAN can give a metal moments that are too large, or that the real one lacks, and can choose the wrong order."], "structure": {"cell": {"a": 4.814, "c": 23.626}, "sites": [["Ta", "3a", 0, 0, 0], ["Ta", "3a", 0, 0, 0.1268], ["Ta", "3a", 0, 0, 0.5074], ["Fe", "3a", 0, 0, 0.3157], ["Fe", "3a", 0, 0, 0.8146], ["Fe", "9b", 0.1651, 0.8349, 0.3988], ["Fe", "9b", 0.1673, 0.8327, 0.8982], ["Pt", "3a", 0, 0, 0.629]], "relaxed_in": "r²SCAN", "starting_structure": "a guess, made by putting other elements into another crystal's structure, and relaxing or resizing it with learned potentials"}, "values": {"log_moment_slope_with_log_volume": 1.24, "hydrostatic_bulk_modulus_GPa": 199}, "ground_state": {"method": "r²SCAN", "program": "dft", "energy_above_hull_meV_per_atom": 12, "magnetic_order": "ferrimagnetic"}, "notes_on_the_results": {"notes": ["With 2% less and more volume (steps of 0.02 in ln V), and the shape and atoms relaxed, in the same magnetic order, the pressure changes by +4.14 and −3.81 GPa, which is a bulk modulus of 199 GPa. Each 1% of volume changes a by 0.33% and c by 0.33%.", "The integral of the spin density's size, which is 1.90 μB per atom, changes by −2.54% when squeezed and by +2.41% when stretched, so d ln m/d ln V is 1.24. The net moment changes by −0.343 and +0.312 μB per formula unit."]}, "run_times": {"this_property": ["r²SCAN relaxation in a fixed cell, 5 runs (12 atoms, 500 k-points, spin-polarised): from 30 s (2 steps) to 46 s (4 steps) on 16 vCPUs (AMD EPYC), summing to 3.1 min."]}}